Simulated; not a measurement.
{"material": "amorphous Al₇₄P₂₆ oxide", "family": "silicate glasses and oxynitrides", "design": {"base": "Al", "second": "P", "second_percent": 26, "third": null, "third_percent": 0, "fourth": null, "fourth_percent": 0, "nitrogen": 0}, "nominal_atomic_percent": {"Al": 26.81, "O": 63.77, "P": 9.42}, "method": "One cell of this glass, which learned potentials quenched from the melt and DFT then relaxed. One cell's values scatter about the glass's. Springs kept the hot anions from pairing. So fast a quench leaves more disorder than a real glass has, and the composition may really crystallise or unmix. VASP then calculated the cells in r²SCAN+rVV10 at one k-point, without spin. A cell counts as relaxed if no force is over 0.15 eV/Å. A learned potential proposes how the ions follow a strain or a field, and directions in which it slides are pinned. That can leave one cell's modulus a fifth too high. The moduli are Voigt's averages, an upper bound. Neighbours are counted within 1.32 times the cation's usual distance to its three nearest anions, and their means are over the cations. The mean bond length averages each kind of bond's median. The formation energy is from the elements' crystals and molecules, whose runs had their own cutoff and k-meshes, with no correction. The electrons' responses are plain r²SCAN's. The spectrum is of independent electrons on a finer mesh, with the empty bands raised by HSE06's shift. Tauc's line is fitted where α is 30,000 to 200,000 per cm, and no gap is given where it ends well below the cells' lowest transitions. The index is at 633 nm, from ε∞ in a finite field, with that spectrum's dispersion.", "check_against_measurements": {"summary": "Against measurements on dense films and bulk glasses of oxides and oxynitrides, this method's mean error, and its root-mean-square error in a change, were: density 1% low and 5% (45 cases); Young's modulus 18% low and 21% (29 cases); index 1% high and 3% (34 cases); dielectric constant κ 3% low and 37% (76 cases); Tauc gap 13% low and 23% (31 cases, and 1 with no value). Over amorphous materials of all sorts, they were 1% high and 2% for 50 bond lengths, and 1% high and 13% for 53 coordination numbers. No formation energy or thermal conductivity was compared.", "properties": {"density": {"bar": "met", "least_change_taken_as_resolved": "12%"}, "Young's modulus": {"bar": "missed, with an error in a change of 21% (23% among films), against a bar of 11% and 64% for predicting no change", "least_change_taken_as_resolved": "26%"}, "refractive index": {"bar": "missed, with an error in a change of 4.1% among films, against a bar of 3.5% and 19% for predicting no change", "least_change_taken_as_resolved": "7%"}, "dielectric constant κ": {"bar": "missed, with an error in a change of 37% (45% among films), against a bar of 15% and 90% for predicting no change", "least_change_taken_as_resolved": "45%"}, "Tauc gap": {"bar": "missed, with an error in a change of 23%, against a bar of 9% and 39% for predicting no change", "least_change_taken_as_resolved": "26%"}, "mean bond length": {"bar": "missed, with an error in a change of 2.7% among films, against a bar of 2% and 22% for predicting no change", "least_change_taken_as_resolved": "4%"}, "mean coordination number": {"bar": "missed, with an error in a change of 13% (15% among films), against a bar of 10% and 69% for predicting no change", "least_change_taken_as_resolved": "17%"}}}, "atoms_in_the_cell": {"Al": 26, "O": 64, "P": 10}, "density_g_per_cm3": 2.831, "youngs_modulus_gpa": 93.436, "mean_coordination": 4.333, "mean_bond_length_angstrom": 1.725, "formation_energy_ev_per_atom": -2.977, "static_dielectric_constant": 6.545, "refractive_index": 1.586, "tauc_gap_ev": 6.482, "bulk_modulus_gpa": 86.23, "shear_modulus_gpa": 35.408, "electronic_dielectric_constant": 2.484, "hse06_gap_between_levels_at_gamma_ev": 5.698, "failures": [], "structure_from_the_learned_potential": {"cubic_cell_side_angstrom": 10.577, "positions_angstrom": {"Al": [[8.189, 9.813, 8.736], [0.128, 5.292, 2.438], [3.82, 7.629, 4.122], [2.556, 4.397, 0.522], [6.834, 9.764, 4.448], [1.704, 7.595, 1.639], [0.915, 1.669, 9.57], [8.63, 8.276, 0.599], [9.509, 2.746, 1.249], [0.577, 4.331, 8.208], [6.872, 2.502, 3.02], [1.49, 4.452, 5.562], [0.699, 1.571, 6.504], [0.281, 9.556, 8.07], [7.058, 6.902, 8.706], [0.211, 10.292, 0.615], [2.915, 9.918, 6.163], [6.221, 1.88, 9.305], [7.939, 0.527, 0.752], [8.65, 8.089, 6.28], [2.634, 9.855, 2.871], [1.696, 7.21, 7.069], [1.367, 2.388, 2.75], [3.369, 1.329, 0.5], [6.432, 6.744, 5.474], [3.038, 1.995, 4.753]], "O": [[10.04, 7.273, 0.32], [1.457, 3.295, 9.431], [0.365, 7.653, 8.411], [4.235, 4.438, 7.653], [1.624, 5.667, 1.548], [1.931, 7.221, 5.053], [0.402, 5.364, 4.334], [10.277, 1.37, 3.071], [8.234, 2.501, 4.163], [8.935, 5.406, 2.287], [3.185, 9.407, 4.529], [3.205, 5.035, 5.505], [4.847, 1.791, 10.342], [7.5, 8.337, 5.042], [0.148, 3.575, 2.168], [0.583, 5.546, 9.579], [5.647, 9.342, 3.174], [1.852, 3.212, 4.271], [5.77, 1.427, 7.687], [5.985, 0.209, 5.568], [7.837, 7.622, 2.022], [6.394, 10.298, 1.026], [1.214, 9.46, 1.824], [5.765, 5.013, 5.807], [7.527, 6.907, 7.007], [2.485, 1.048, 3.314], [5.401, 6.36, 8.872], [3.979, 10.489, 1.643], [6.47, 5.637, 1.709], [7.706, 8.304, 9.651], [4.952, 7.617, 5.406], [0.511, 0.813, 8.048], [0.924, 3.246, 6.736], [7.67, 0.742, 9.602], [3.265, 6.844, 7.778], [5.68, 1.201, 2.953], [7.338, 6.08, 4.026], [4.227, 4.611, 1.309], [3.106, 8.054, 2.547], [9.372, 3.935, 8.205], [1.639, 9.037, 6.981], [3.277, 5.274, 9.715], [4.364, 2.876, 5.592], [4.559, 6.044, 3.342], [1.963, 0.502, 10.373], [2.284, 0.983, 5.974], [10.102, 7.506, 5.435], [10.268, 1.454, 0.33], [0.343, 7.29, 3.003], [10.063, 9.708, 9.638], [4.274, 10.049, 7.238], [1.032, 5.584, 6.934], [7.883, 2.078, 1.605], [9.058, 3.891, 0.065], [2.474, 2.71, 1.291], [6.685, 9.672, 7.713], [9.228, 9.379, 7.3], [8.287, 0.065, 3.904], [7.071, 3.414, 9.172], [9.897, 1.154, 5.514], [1.794, 7.672, 10.416], [8.034, 5.686, 9.436], [5.748, 3.814, 3.136], [9.06, 9.864, 1.24]], "P": [[4.039, 5.78, 8.536], [7.683, 6.218, 2.574], [0.537, 6.93, 4.482], [5.44, 10.474, 2.173], [4.443, 4.351, 6.052], [8.37, 4.204, 9.331], [9.192, 1.274, 4.167], [0.543, 7.02, 9.82], [5.138, 5.028, 2.406], [5.678, 0.042, 7.064]]}}, "structure_relaxed_by_dft": {"cubic_cell_side_angstrom": 10.609, "positions_angstrom": {"Al": [[8.126, 9.818, 8.733], [0.143, 5.309, 2.451], [3.806, 7.68, 4.18], [2.743, 4.505, 0.743], [6.878, 9.814, 4.439], [1.742, 7.639, 1.671], [0.842, 1.591, 9.525], [8.711, 8.306, 0.572], [9.557, 2.797, 1.18], [0.476, 4.304, 8.142], [6.968, 2.52, 3.04], [1.446, 4.449, 5.534], [0.645, 1.545, 6.507], [0.257, 9.503, 8.11], [7.03, 6.933, 8.743], [0.241, 10.315, 0.64], [2.871, 9.965, 6.18], [6.241, 1.876, 9.323], [8.046, 0.555, 0.731], [8.664, 8.074, 6.298], [2.69, 9.907, 2.865], [1.688, 7.183, 7.11], [1.373, 2.401, 2.734], [3.364, 1.369, 0.468], [6.415, 6.788, 5.512], [3.032, 2.01, 4.751]], "O": [[10.045, 7.198, 0.283], [1.327, 3.156, 9.167], [0.377, 7.613, 8.451], [4.235, 4.425, 7.699], [1.693, 5.698, 1.64], [1.931, 7.248, 5.071], [0.404, 5.403, 4.324], [10.359, 1.352, 3.069], [8.331, 2.471, 4.178], [8.979, 5.428, 2.344], [3.168, 9.46, 4.545], [3.167, 5.05, 5.568], [4.843, 1.793, 10.326], [7.494, 8.395, 5.1], [0.15, 3.592, 2.143], [0.637, 5.489, 9.583], [5.679, 9.454, 3.17], [1.885, 3.251, 4.229], [5.821, 1.443, 7.689], [6.037, 0.23, 5.569], [7.955, 7.674, 2.044], [6.465, 10.413, 1.038], [1.263, 9.486, 1.83], [5.724, 5.067, 5.846], [7.519, 6.921, 7.044], [2.514, 1.075, 3.286], [5.38, 6.365, 8.908], [4.025, 10.566, 1.627], [6.525, 5.739, 1.784], [7.704, 8.334, 9.691], [4.934, 7.674, 5.468], [0.46, 0.711, 8.02], [0.708, 3.248, 6.591], [7.699, 0.727, 9.607], [3.194, 6.769, 7.909], [5.704, 1.292, 2.924], [7.395, 6.172, 4.075], [4.361, 4.601, 1.457], [3.161, 8.086, 2.568], [9.284, 4.057, 8.166], [1.643, 9.018, 7.016], [3.355, 5.168, 9.83], [4.344, 2.906, 5.614], [4.623, 6.08, 3.438], [1.928, 0.534, 10.441], [2.244, 1.003, 5.966], [10.118, 7.536, 5.421], [10.233, 1.433, 0.295], [0.369, 7.334, 3.009], [10.166, 9.663, 9.716], [4.261, 10.161, 7.202], [0.984, 5.579, 6.911], [7.957, 2.11, 1.601], [9.105, 3.937, 0.01], [2.484, 2.777, 1.256], [6.637, 9.694, 7.728], [9.22, 9.329, 7.372], [8.316, 0.057, 3.83], [7.075, 3.415, 9.235], [9.933, 1.007, 5.489], [1.782, 7.62, 10.484], [7.96, 5.715, 9.511], [5.931, 3.895, 3.244], [9.119, 9.889, 1.247]], "P": [[4.033, 5.73, 8.621], [7.764, 6.293, 2.627], [0.54, 6.967, 4.488], [5.488, 10.583, 2.16], [4.418, 4.374, 6.092], [8.344, 4.255, 9.349], [9.26, 1.225, 4.144], [0.553, 6.954, 9.855], [5.267, 5.08, 2.536], [5.683, 0.071, 7.052]]}}, "run_times": ["melt and quench on the learned potential PET-MAD-S 1.6 (with VASP's single points, to correct its pressure), 6 runs (99 to 100 atoms): 3,727 to 7,573 s each on 4 vCPUs (AMD EPYC, Intel Xeon).", "r²SCAN+rVV10 relaxation in VASP, 6 runs (99 to 100 atoms): 205 to 643 s each on 16 vCPUs (AMD EPYC, Intel Xeon).", "r²SCAN response to a field in VASP, 4 runs (99 to 100 atoms): 425 to 1,529 s each on 16 vCPUs (AMD EPYC, Intel Xeon).", "r²SCAN+rVV10 force constants in VASP, 4 runs (99 to 100 atoms): 342 to 653 s each on 16 vCPUs (AMD EPYC, Intel Xeon).", "r²SCAN+rVV10 elastic constants in VASP, 6 runs (99 to 100 atoms): 582 to 946 s each on 16 vCPUs (AMD EPYC, Intel Xeon).", "HSE06 levels in VASP, 4 runs (99 to 100 atoms): 113 to 148 s each on 16 vCPUs (AMD EPYC).", "r²SCAN optical spectrum in VASP, 4 runs (99 to 100 atoms): 308 to 671 s each on 16 vCPUs (AMD EPYC, Intel Xeon).", "r²SCAN response to a field in VASP (again, by damped steps, as the Born charges had missed their sum rule) (100 atoms): 1,189 s on 16 vCPUs (AMD EPYC)."]}